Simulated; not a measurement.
{"formula": "Mg2HgSe3", "space_group": "Cc", "property": "point defect", "of": {"defect": "Al on Mg's site", "site": ["Mg", "4a", 0, 0.0821, 0]}, "method": {"name": "HSE06 supercell at one k-point, with the atoms held where r²SCAN+rVV10 left them after a search in PBEsol, and corrected for its size", "program": "VASP 6.6.1, with our DFT code for the band gap and the permittivities, and pydefect 0.10.1 for the correction"}, "notes": ["Only the nearest neighbours are listed, so longer bonds may be left out.", "A shallow level's depth isn't the hybrid's own, since the model takes its mass and permittivity from the study in r²SCAN.", "The remaining notes are on the crystal's structure and ground state.", "The gap in r²SCAN+rVV10 is typically 20 to 30% too narrow, by our tests."], "caution": "Some of these results are doubtful; see the notes after them.", "structure": {"cell": {"a": 7.337, "b": 12.709, "c": 7.361, "beta": 109.6}, "sites": [["Mg", "4a", 0, 0.0821, 0], ["Mg", "4a", 0.0043, 0.2491, 0.5003], ["Hg", "4a", 0.0036, 0.4137, -0.0001], ["Se", "4a", 0.3707, 0.0876, 0.116], ["Se", "4a", 0.3745, 0.2571, 0.6309], ["Se", "4a", 0.3896, 0.4161, 0.1309]], "relaxed_in": "r²SCAN+rVV10", "starting_structure": "a calculated one from the Alexandria database"}, "values": {"host_band_gap_eV": 2.2, "stable_charges": [1, 0], "transition_levels": [{"charges": "+1/0", "above_valence_band_eV": 2.17, "below_conduction_band_eV": 0.03, "kind": "shallow donor"}]}, "ground_state": {"method": "r²SCAN+rVV10", "program": "our DFT code", "energy_above_hull_meV_per_atom": 33, "magnetic_order": "none"}, "notes_on_the_results": {"notes": ["Charges from +1 to −1 were calculated, in a supercell of 48 atoms whose images lie 11.2 Å apart. There, at one mean-value k-point, away from Γ, VASP relaxed ten defect structures with PBEsol, and then, with r²SCAN+rVV10, the best at each charge that the defect held. A relaxation stops, often at its first step in the second functional, once it is predicted to gain under 4 meV more in the first or 8 meV in the second, and that gain is counted. One that runs out of steps may have up to 50 meV left. The size correction (after Kumagai and Oba) uses a static permittivity of 9.6 to 10.8 by axis. Of two sites it is on the one that is lowest at a charge of +1, by 0.02 eV in PBEsol. Its other charges were started only there, and on another site its levels may differ.", "VASP then ran HSE06 on three of the defect's structures and on the perfect cell, with the atoms held. Those are the states that were stable in r²SCAN or might become so, and the hybrid hasn't tested any other charge. The valence-band top is the perfect cell's highest level, moved by r²SCAN's step from its k-point to the true top, and the gap of 2.2 eV is HSE06's by our DFT code. These values leave out spin–orbit coupling, which narrows the ground state's gap by 0.10 eV.", "As the Fermi level rises through the gap, the defect's charge goes from +1 to 0. (+1/0) is shallow: no deeper state of its electron was found, and a hydrogen-like model with a calculated band mass of 0.19 free-electron masses binds it by roughly 0.026 eV. No negative state was found to be stable in the gap (though the crossing (+1/−1) lies only 0.36 eV inside the conduction band).", "Counting from the valence-band top, the study from r²SCAN+rVV10's energies, in the same gap, has (+1/0) shallow, about 0.026 eV from the conduction-band bottom by a hydrogen-like model.", "At a charge of +1, it has 4 Se at 2.42 Å, where Mg had 4 Se at 2.56 Å.", "In HSE06 some of the charge is in a band at a charge of 0, so that state is left out.", "At a charge of −1 the extra electrons spread widely from each of the search's usual starting structures that settled in PBEsol, whose conduction band lies too low. So three distorted starting structures were relaxed again at a k-point where that band lies 0.51 eV higher. The lowest structure that kept those electrons localised was relaxed in r²SCAN+rVV10 at the usual k-point, and kept them there too.", "These further numbers aren't settled. A state at a charge of 0 isn't counted, since some of the charge is in a band. If it is counted, then by HSE06's own states, at +1, 0 and −1, (+1/0) lies 0.38 eV inside the conduction band. The energy of so spread an electron depends on the cell. At its one k-point, the perfect crystal's lowest empty level lies 0.73 eV above the conduction-band bottom, and the electron gains up to 0.10 eV by exchange with itself."], "on_the_method": {"known_error": "Twenty donors' levels were 0.13 eV from measured ones on average, but the eight deeper than 0.1 eV were 0.3 off and the worst 1.2."}}, "run_times": {"this_property": ["Our DFT code, r²SCAN single point, 2 runs (12 atoms): 9 s (3×3×3 k-mesh) and 46 s (5×5×5 k-mesh) on 4 vCPUs.", "Our DFT code, r²SCAN single point with band energies, 2 runs (12 atoms, 3×3×3 k-mesh): 12 s (bands at 13 k-points) and 52 s (bands at 78 k-points) on 4 vCPUs.", "Our DFT code, HSE06 single point with band energies (12 atoms, 3×3×3 k-mesh, bands at 2 k-points): 83 s on 16 vCPUs (AMD EPYC).", "Our DFT code, r²SCAN single point with band energies (12 atoms, 4×4×4 k-mesh, bands at 4 k-points): 14 s on 4 vCPUs (AMD EPYC 9R45).", "Our DFT code, r²SCAN DFPT Γ-point phonons, permittivity and Born charges with their ground state (12 atoms, 60 k-points, further k-points of its own for the field's response): 4.9 min on 4 vCPUs (AMD EPYC 9R45).", "pydefect, finite-size charge corrections, 12 runs: 1 to 2 s each on 4 vCPUs, summing to 22 s.", "Its runs, timed or not, include those on the perfect crystal, and the semilocal search for the defect's structures."]}}